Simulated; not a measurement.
{"subject": "Diffusion of one W adatom on graphene", "series": ["Adatoms on graphene, in which the adatom changes", "W adatoms on free-standing monolayers, in which the monolayer changes"], "substrate": "The cell has C₅₀ and one adatom, in 12.27 × 12.27 Å at 60°, and is 15.5 Å high. The sheet is free-standing, with no atom held, and its unstrained r²SCAN+rVV10 lattice constant is 2.455 Å. The clean slab was relaxed in each semilocal method, also from one random shake, which found nothing lower by over 0.02 eV.", "method": {"r²SCAN+rVV10": "Plane-wave PAW in the DFT code, with a cutoff of 450 eV (the middle of a smooth one), 4 × 4 k-points centred on Γ, Gaussian smearing of 0.05 eV extrapolated to zero, and a dipole correction. Spin is collinear, with a free moment. Each site and saddle is converged to 0.03 eV/Å on DFT's own forces, and each saddle's DFT curvature along its path is negative or nearly zero, unless a doubt says otherwise. Forces had an SCF tolerance of 1e-6 eV an atom, which is looser than the default. Each energy had the default, and the program's search for lower electronic states.", "rev-vdW-DF2": "Converged in the same way at its own lattice constant (+0.4%), with a cutoff of 420 eV. It had a search of its own, from r²SCAN+rVV10's paths. Its search took in a site that another search had found, and that proved lower in this method.", "PBEsol": "Converged in the same way at its own lattice constant (+0.2%), with a cutoff of 420 eV. r²SCAN+rVV10's points didn't give its barriers, so it had a search of its own, from those paths.", "search": "The learned potential PET-MAD-S v1.6.0 and then PET-OMat-S v1.0.0, corrected to this case's 52 r²SCAN+rVV10 points, proposed the structures. From 4 unlike places it found 1 site and traced 1 path between sites. Exchange with the surface's atoms isn't covered. Every energy here is DFT's, but which sites a saddle joins, and the stability of each point in other directions, rest on that corrected potential.", "left_out": "The energies have no zero-point or thermal part, and no spin–orbit coupling. The cell is neutral, and the surface has no defects but those named."}, "known_errors": ["Against 87 measured barriers on flat faces, mostly of metals, r²SCAN+rVV10's median error is 26% (0.08 eV), more often too high than too low, which misses our mark of 20%. Between cases that share an adatom or a substrate and differ by over 0.1 eV, it has the right order in 169 of 186 pairs, with a mean error of 47% of the mean difference. The measurements have errors too, and those of different laboratories sometimes differ severalfold. Only 9 of them aren't on metals (Ge(001), Si(001), TiO2(110), graphene), and there the median error is 31% (0.09 eV), or 26% in PBEsol.", "Against 26 measured adsorption energies of metal atoms, nearly all on metals, r²SCAN+rVV10's median error is 26% (0.53 eV; always guessing the measured median gives 15%), and it binds too strongly in 21. That misses our mark of 10%.", "A harder search from other starts, begun on another potential, was made for 10 random cases of this sort. It changed 1 of 8 barriers by over 0.03 eV (+0.03 eV), and 1 more had a value in only one of the searches. Rearranged structures are only met by chance, and it met one over 0.1 eV below the usual search's lowest in none of those cases. In one its lowest site was 0.4 eV (15%) higher.", "In 5 random cases on sheets, a wider cell changed barriers by a mean of 0.01 eV (2% of their mean size) and at most 0.02 eV, and adsorption energies by a mean of 0.03 eV (1% of their mean size) and at most 0.08 eV. In 1 case the larger cell gave no barrier."], "meanings": "An adsorption energy is from the clean slab and the free atom, and is negative where the atom binds. A barrier for hopping is the highest saddle on the lowest route that was found from the adatom's lowest site to a copy of it, less that site's energy. A structure counts as rearranged, and not as a site, if an atom of the slab has left its place, or if the adatom lies over 2 Å below where it would touch the slab from above (by covalent radii).", "doubts": ["Some of these results are doubtful; see the notes after them."], "energies_eV": {"barrier for hopping, in the easiest direction": {"r²SCAN+rVV10": 0.007, "rev-vdW-DF2": 0.072, "PBEsol": 0.277}, "adsorption energy": {"r²SCAN+rVV10": -0.584, "rev-vdW-DF2": -0.726, "PBEsol": -1.029}}, "agreement_between_methods": ["The barrier for hopping spans 0.270 eV among these 3 methods, or 228% of their mean size.", "The adsorption energy spans 0.445 eV among these 3 methods, or 57% of their mean size.", "They agree on the sign of each energy that more than one of them gives."], "rates_per_second": {"about": "At 25, 100, 250 and 400 °C, for crossing one copy of that saddle from the site that its barrier counts from, by transition-state theory with no tunnelling or recrossing. Every method takes r²SCAN+rVV10's prefactors, which treat the adatom alone, on a held slab, as a quantum harmonic oscillator. The prefactors haven't been checked against measurements, and an error of 0.1 eV in a barrier changes a rate 49-fold at 25 °C and 5.6-fold at 400 °C.", "hopping, in the easiest direction": {"prefactor": "6.7e11, 6.7e11, 6.7e11, 6.7e11 (from vibrations of 0.5, 0.6 and 2.2 THz at the site, and 0.4 and 2.3 THz across the saddle)", "note": "The barrier is under 3 kT from 25 °C in r²SCAN+rVV10 and rev-vdW-DF2. The motion is then no longer by separate hops, and the rate is only a scale.", "r²SCAN+rVV10": "5.1e11, 5.4e11, 5.7e11, 5.9e11", "rev-vdW-DF2": "4.1e10, 7.1e10, 1.4e11, 1.9e11", "PBEsol": "1.4e7, 1.2e8, 1.4e9, 5.6e9", "fastest_over_slowest": "3.7e4, 4.4e3, 4.0e2, 1.1e2"}}, "routes_in_r²SCAN+rVV10": {"barrier for hopping, in the easiest direction": "Routes of this height span the whole plane. On the corrected potential one of them has 2 moves, of 1.2 and 1.2 Å, and advances by (1.2, 2.1) Å."}, "sites_and_saddles_in_r²SCAN+rVV10": {"lowest site": {"place": "a bond's middle", "nearest_neighbours_A": "1 C at 2.41, 1 C at 2.42", "height_over_the_clean_slab's_outermost_atom_A": 2.38, "most_displaced_atom_of_the_slab": "C, by 0.08 Å", "adatom's_Bader_charge_e": 0.36, "adatom's_Hirshfeld_moment_muB": 5.06, "cell's_moment_muB": 5.95, "change_in_the_work_function_eV": -0.16, "atoms_around_the_adatom_A": "W 0.00 0.00 0.00; C 0.01 0.71 -2.30; C 0.01 -0.72 -2.30; C -1.23 1.42 -2.35; C -1.23 -1.43 -2.35; C 1.25 1.42 -2.35; C 1.25 -1.43 -2.35; C -2.45 0.71 -2.38; C -2.45 -0.72 -2.38; C 2.47 0.71 -2.38; C 2.47 -0.72 -2.38; C -1.22 2.83 -2.37; C 1.24 2.83 -2.37; C -1.22 -2.84 -2.37; C 1.24 -2.84 -2.37"}, "saddle of the hop": {"energy_over_the_lowest_site_eV": 0.007, "place": "0.2 Å from the site above C", "nearest_neighbours_A": "1 C at 2.34, 1 C at 2.71, 1 C at 2.72", "height_over_the_clean_slab's_outermost_atom_A": 2.41, "most_displaced_atom_of_the_slab": "C, by 0.08 Å", "adatom's_Bader_charge_e": 0.34, "adatom's_Hirshfeld_moment_muB": 5.11, "cell's_moment_muB": 6.0, "change_in_the_work_function_eV": -0.12, "adatom's_rough_share_of_the_motion_along_the_path": 0.95, "atoms_around_the_adatom_A": "W 0.00 0.00 0.00; C -0.19 0.12 -2.33; C -0.19 -1.31 -2.37; C 1.05 0.84 -2.37; C -1.43 0.84 -2.38; C 1.04 -2.01 -2.40; C 2.27 0.12 -2.40; C -1.42 -2.01 -2.40; C 1.04 2.25 -2.40; C 2.27 -1.30 -2.41; C -2.65 0.12 -2.40; C -1.42 2.25 -2.40; C -2.65 -1.30 -2.40; C -0.19 2.96 -2.40"}}, "in_the_other_searches": {"rev-vdW-DF2": {"lowest site": {"place": "a hexagon's centre", "nearest_neighbours_A": "6 C at 2.26", "size_of_the_adatom's_moment_muB": 2.45}, "saddle of the easiest hop": {"place": "0.2 Å from a hexagon's centre", "nearest_neighbours_A": "1 C at 2.37, 1 C at 2.43, 1 C at 2.46, 1 C at 2.58, 1 C at 2.60, 1 C at 2.65", "size_of_the_adatom's_moment_muB": 4.43}}, "PBEsol": {"lowest site": {"place": "a hexagon's centre", "nearest_neighbours_A": "6 C at 2.19", "size_of_the_adatom's_moment_muB": 0.05}, "saddle of the easiest hop": {"place": "0.4 Å from a bond's middle", "nearest_neighbours_A": "1 C at 2.27, 1 C at 2.29, 1 C at 2.70", "size_of_the_adatom's_moment_muB": 4.57}}}, "clean_surface": {"work_function_eV": {"r²SCAN+rVV10": 4.27, "rev-vdW-DF2": 4.4, "PBEsol": 4.31}}, "free_atom": {"moment_muB": {"r²SCAN+rVV10": 6.0, "rev-vdW-DF2": 6.0, "PBEsol": 6.0}, "note": "Each is that method's lowest state, while the real atom has 4 unpaired electrons (by ASE's table)."}, "notes_on_the_results": {"doubts": ["At the saddle of the hop the curvature along the estimated path is +0.17 eV/Å² in rev-vdW-DF2, so it may be a shallow dip beside a slightly higher saddle.", "In rev-vdW-DF2 and PBEsol the spin differs between a site and its saddle. The barrier assumes that it changes freely, and a crossing of the two states elsewhere on the path could lie higher.", "The methods give the adatom unlike spins at its lowest site, with 5.1 μB in r²SCAN+rVV10, 2.5 μB in rev-vdW-DF2 and 0.0 μB in PBEsol."]}, "run_times": ["r²SCAN+rVV10 scan of a sheet's lattice constant in the DFT code (2 atoms): 6 s on 8 vCPUs (AMD EPYC).", "r²SCAN+rVV10 relaxation of a clean slab (50 atoms): 67 s on 16 vCPUs (AMD EPYC).", "search for sites and paths on the learned potential PET-MAD-S v1.6.0 (51 atoms): 85 s on 8 vCPUs (AMD EPYC).", "r²SCAN+rVV10 single points that steer the search in the DFT code, 6 runs (51 atoms): 62 to 119 s each on 16 vCPUs (AMD EPYC).", "search for sites and paths on the learned potential PET-OMat-S v1.0.0, corrected to the DFT points so far, 13 runs (51 atoms): 55 to 755 s each on 8 vCPUs (AMD EPYC, Intel Xeon).", "r²SCAN+rVV10 points that settle a minimum, and its search for lower states, in the DFT code, 3 runs (51 atoms): 173 to 561 s each on 16 vCPUs (AMD EPYC).", "r²SCAN+rVV10 points that settle a saddle, and its search for lower states, in the DFT code, 3 runs (51 atoms): 150 to 398 s each on 16 vCPUs (AMD EPYC).", "r²SCAN+rVV10 single point of a clean slab, with the search for lower states, in the DFT code (50 atoms): 53 s on 16 vCPUs (AMD EPYC).", "r²SCAN+rVV10 states of a free atom in the DFT code (1 atoms): 31 s on 8 vCPUs (AMD EPYC).", "r²SCAN+rVV10 single points for the adatom's vibrations in the DFT code, 2 runs (51 atoms): 134 to 135 s each on 16 vCPUs (AMD EPYC).", "rev-vdW-DF2 scan of a sheet's lattice constant in the DFT code (2 atoms): 8 s on 8 vCPUs (AMD EPYC).", "rev-vdW-DF2 relaxation of a clean slab, 2 runs (50 atoms): 6 to 47 s each on 16 vCPUs (AMD EPYC).", "rev-vdW-DF2 single point of a clean slab, with the search for lower states, in the DFT code (50 atoms): 43 s on 16 vCPUs (AMD EPYC).", "rev-vdW-DF2 states of a free atom in the DFT code (1 atoms): 30 s on 8 vCPUs (AMD EPYC).", "rev-vdW-DF2 points that settle a minimum, and its search for lower states, in the DFT code (51 atoms): 103 s on 16 vCPUs (AMD EPYC).", "rev-vdW-DF2 points that settle a saddle, and its search for lower states, in the DFT code (51 atoms): 154 s on 16 vCPUs (AMD EPYC).", "PBEsol scan of a sheet's lattice constant in the DFT code (2 atoms): 5 s on 8 vCPUs (AMD EPYC).", "PBEsol relaxation of a clean slab, 2 runs (50 atoms): 5 to 38 s each on 16 vCPUs (AMD EPYC).", "PBEsol single point of a clean slab, with the search for lower states, in the DFT code (50 atoms): 46 s on 16 vCPUs (AMD EPYC).", "PBEsol states of a free atom in the DFT code (1 atoms): 13 s on 8 vCPUs (AMD EPYC).", "PBEsol points that settle a minimum, and its search for lower states, in the DFT code, 2 runs (51 atoms): 137 to 297 s each on 16 vCPUs (AMD EPYC).", "PBEsol points that settle a saddle, and its search for lower states, in the DFT code (51 atoms): 224 s on 16 vCPUs (AMD EPYC).", "PBEsol single points that steer the search in the DFT code (51 atoms): 33 s on 16 vCPUs (AMD EPYC).", "r²SCAN+rVV10 points that settle a minimum, and its search for lower states, in the DFT code (51 atoms): 42 s on one H100.", "rev-vdW-DF2 points that settle a minimum, and its search for lower states, in the DFT code (51 atoms): 43 s on one H100.", "rev-vdW-DF2 single points that steer the search in the DFT code (51 atoms): 17 s on one H100.", "rev-vdW-DF2 points that settle a saddle, and its search for lower states, in the DFT code, 2 runs (51 atoms): 68 to 108 s each on one H100."]}